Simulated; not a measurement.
{"formula": "LaPd7Cu5", "space_group": "Imm2", "property": "optical response and colour of a metal", "method": {"name": "r²SCAN", "program": "dft", "known_error": "In our tests on 21 metals, its reflectance near 633 nm missed the measured one by 4 percentage points in the median, but by 19 to 28 in copper, TiN and AuAl₂, and in an earlier test by 38 in VN."}, "notes": ["The spectrum is that of independent particles, without local fields or spin–orbit coupling. The free electrons' damping isn't calculated, but taken as 0.1 eV. The transitions between bands are smeared by 0.1 eV, and their lifetimes, which would smooth peaks and dips, are left out.", "A reflectance is a flat surface's at normal incidence, and the colour is that of its mirror reflection in daylight. They and ε are means over polarisations. The film is free-standing and has that mean ε, and the sunlight is AM1.5G. The sphere is far smaller than the wavelength, and a value for a range is a mean over photon energy. The dip is the lowest clear local minimum from 390 to 750 nm, and its place is only rough.", "r²SCAN puts the filled d bands of Cu too high, so any transitions from them begin too low, in a true metal by some tenths of an eV. r²SCAN misplaces the f levels of La, so the transitions from or to them are unreliable.", "The lowest plasmon is taken as the first energy at which ε₁ rises through zero with an ε₂ under 2, or under 5 if that zero is sharp. The strongest peak of energy loss can lie far higher."], "values": {"unscreened_plasma_energy_of_free_electrons_eV": 3.68, "least_unscreened_plasma_energy_over_polarisations_eV": 3.43, "polarisation_of_plasmon_and_onset": "along a", "lowest_plasmon_eV": 7.95, "interband_onset_eV": null, "reflectance_percent": {"450 nm": 52, "550 nm": 54, "633 nm": 57, "650 nm": 57}, "permittivity_at_633_nm": {"ε1": -3.0, "ε2": 20}, "dip_in_reflectance": {"wavelength_nm": 480, "reflectance_percent": 51}, "interband_ε2": {"0.5 eV": 97, "0.75 eV": 41, "1 eV": 27, "1.25 eV": 25, "1.5 eV": 26, "2 eV": 19, "3 eV": 15, "5 eV": 5.7}, "plasmonic_quality_−ε1/ε2_at_633_nm": 0.15, "colour_CIELAB": {"L*": 79, "a*": 1, "b*": 2, "C*": 3}, "sunlight_absorbed_by_an_opaque_piece_percent": 40, "daylight_through_a_10_nm_film_percent": 25, "width_of_hyperbolic_range_eV": 0.0, "absorption_of_a_small_sphere_in_water_um2_per_um3": {"400 to 700 nm": 15, "700 to 1350 nm": 5.6}, "mean_interband_ε2_from_800_to_2500_nm": 37}, "structure": {"cell": {"a": 4.999, "b": 8.738, "c": 8.884}, "sites": [["La", "2a", 0, 0, 0], ["Pd", "2a", 0, 0, 0.3464], ["Pd", "2a", 0, 0, 0.6502], ["Pd", "2b", 0, 0.5, 0.7241], ["Pd", "4d", 0, 0.2903, 0.4931], ["Pd", "4d", 0, 0.3457, 0.9989], ["Cu", "2b", 0, 0.5, 0.2613], ["Cu", "8e", 0.2493, 0.2538, 0.2463]], "relaxed_in": "r²SCAN", "starting_structure": "a calculated one from the Alexandria database"}, "ground_state": {"method": "r²SCAN", "program": "dft", "energy_above_hull_meV_per_atom": 1, "magnetic_order": "none"}, "notes_on_the_results": {"notes": ["The free electrons' plasma energy is 3.68 eV (4.1 along a, 3.4 along b and 3.4 along c). The plasmon is given for light polarised along a, where the crystal conducts best. That polarisation's ε₁ first rises through zero at 1.70 eV, but with an ε₂ of 19 that is too damped to count as a plasmon. The lowest zero that is sharp, or has little loss, is the plasmon at 7.95 eV. By axis, the lowest plasmons are: 7.95 eV (a zero at 1.70 eV is too damped) along a, none under 8 eV along b and 7.74 eV along c.", "For light polarised along a, the ε₂ of the transitions between bands is already over 1 at 0.3 eV, the lowest energy that is looked at, so no onset is given. A clear window, in which it stays under 1 just above the plasmon, is looked for only where the plasmon lies under 5 eV.", "At 633 nm, by axis, ε is 1.7 + 18i along a, −3.9 + 22i along b and −6.8 + 18i along c. Depending on the polarisation, it reflects 51% along a, 59% along b and 61% along c, a contrast of 10 points.", "The absorption of a small sphere of it in water has no strong, clear peak between 0.5 and 5 eV, but rises to 92 μm² per μm³ by 5 eV. The sphere's plasmon needs ε₁ near −3.5 and a small ε₂.", "From 1.71 eV to 2.68 eV, ε₁ is negative for one polarisation and positive for another, and that is the widest of several such stretches. But to count as hyperbolic it has to be larger in size than ε₂ in both, and no such range is 0.05 eV wide. Within that stretch it comes nearest at 2.04 eV, where ε is 2.0 + 18i along a, −4.1 + 21i along b and −5.6 + 17i along c."]}, "run_times": {"this_property": ["r²SCAN single point with independent-particle optics (13 atoms, 320 k-points, 80-point k-mesh for the optics, 224 bands, k·p interpolation between the k-points): 3.0 min on 4 vCPUs (AMD EPYC)."]}}